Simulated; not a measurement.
{"formula": "Ag2SiF6", "space_group": "C2/m", "property": "lattice thermal conductivity", "of": {"temperature_K": 300}, "method": {"name": "the phonons' Boltzmann equation by relaxation times, with three-phonon and isotope scattering, and wave-like tunnelling between branches, on forces from r²SCAN", "program": "The DFT code and phono3py 4.13, with our own scripts for the force constants", "known_error": "In our tests near 300 K, some in PBEsol, crystals that were too anharmonic for this method or had imaginary modes came out at 0.3 to 4 times the measured value."}, "notes": ["The crystal is taken as perfectly ordered, and any mixing of its elements on one kind of site, as in a solid solution, would usually lower the conductivity, and greatly if their masses differ widely.", "An element's sites are numbered in the order in which the structure lists them.", "Wavevectors q are in the reciprocal axes of the conventional cell.", "The remaining notes are on the crystal's structure and ground state.", "r²SCAN puts Cu's and Ag's filled d levels too high, so such a compound's gap is typically 1 to 2 eV too narrow, and can close."], "caution": "Some of these results are doubtful; see the notes after them.", "structure": {"cell": {"a": 9.436, "b": 5.349, "c": 5.893, "beta": 128.36}, "sites": [["Ag", "4i", 0.2221, 0, 0.7163], ["Si", "2a", 0, 0, 0], ["F", "4i", 0.219, 0, 0.3041], ["F", "8j", 0.048, 0.2238, 0.853]], "relaxed_in": "r²SCAN", "starting_structure": "a calculated one from the Open Quantum Materials Database"}, "values": {"conductivity_W_per_m_K": null}, "ground_state": {"method": "r²SCAN", "program": "dft", "energy_above_hull_meV_per_atom": 0, "magnetic_order": "none"}, "notes_on_the_results": {"notes": ["The conductivity isn't settled, since the fitted force constants give imaginary phonons, among them a long sound wave of 2i cm⁻¹ at q = (0, 1/11, 0) (in the Brillouin zone of C2/m), moving the atoms mostly along c, with 60% of its kinetic energy on Ag and 32% on F (21% on F2 and 11% on F1), which may be the fit's error or a real instability.", "With the imaginary modes simply left out, phono3py gives 0.61 W/(m K) at 300 K, as a mean over directions, with principal values from 0.52 to 0.70. That is by relaxation times and tunnelling, and without four-phonon scattering. It may be far off, and counts as no value. In our test in DFT, five real crystals with modes of up to 110i cm⁻¹ came out at 0.3 to 1.9 times their measured conductivities.", "A separate calculation of its harmonic spectrum, by frozen waves, found no imaginary mode at its own wavevectors.", "The remaining notes are on the crystal's structure and ground state.", "The crystal's relaxation began in space group P2_1/c with 18 atoms in the primitive cell, and ended within 0.03 Å of the higher symmetry of space group C2/m."]}, "run_times": {"this_property": ["Drawing of randomly displaced supercells: 1 s on 4 vCPUs (Intel Xeon).", "r²SCAN single point, 160 runs: from 8 s (27 atoms, 12 k-points) to 42 s (45 atoms, 9 k-points) on 4 vCPUs (Intel Xeon), summing to 46 min.", "r²SCAN single point, 2 runs (45 atoms, 12 k-points): 7 to 8 s each on 16 vCPUs.", "r²SCAN DFPT permittivity and Born charges with their ground state (9 atoms, 75 k-points, further k-points of its own for the field's response): 16 s on 16 vCPUs (Intel Xeon).", "phono3py, harmonic phonons, after a fit of force constants to given forces (9 atoms, 990 q-points): 35 s on 16 vCPUs (AMD EPYC).", "phono3py, phonon Boltzmann transport by relaxation times with three-phonon scattering, after a fit of force constants to given forces (9 atoms, 990 q-points): 2.5 min on 16 vCPUs (AMD EPYC).", "Together these used 4.0 vCPU-hours."]}}